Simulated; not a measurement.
{"material": "amorphous Co₆₈Fe₁₈B₉Sc₅", "nominal_atomic_percent": {"B": 9.0, "Co": 68.0, "Fe": 18.0, "Sc": 5.0}, "how_its_cells_were_made": "The learned potential PET-OMat-S 1.0 cooled 4 melts of about 100 atoms (starting temperature 2600 to 3000 K) at 72 to 83 K/ps, with its pressure corrected to DFT's, to 45% of their starting temperature, and then to 300 K in a few ps. VASP, in r²SCAN at one k-point, with collinear spin from a ferromagnetic start, then relaxed each glass's atoms and volume at 0 K. So fast a quench leaves more disorder than a real glass has, and the composition may really crystallise or unmix.", "cell": "Number 2 of 4. One cell's values scatter about the glass's.", "atoms_in_the_cell": {"B": 9, "Co": 68, "Fe": 18, "Sc": 5}, "structure": {"method": "A learned potential's quench, relaxed in r²SCAN by VASP.", "cubic_cell_side_angstrom": 10.38, "positions_angstrom": {"B": [[9.61, 6.2, 3.63], [4.33, 3.17, 10.03], [0.51, 7.45, 0.67], [1.31, 9.03, 8.2], [9.88, 5.69, 8.72], [7.22, 8.17, 6.0], [6.44, 2.98, 1.34], [9.1, 2.9, 6.93], [6.84, 8.79, 10.26]], "Co": [[9.69, 3.56, 9.08], [8.02, 5.32, 9.8], [0.09, 1.46, 5.92], [1.6, 5.14, 8.62], [0.56, 2.73, 1.05], [3.72, 8.78, 5.42], [7.38, 8.91, 8.09], [3.82, 10.2, 0.93], [2.45, 4.78, 6.38], [2.67, 4.36, 0.34], [6.62, 4.93, 1.56], [9.89, 2.18, 3.47], [5.58, 4.04, 3.67], [6.07, 9.77, 1.68], [9.44, 1.44, 10.07], [4.33, 6.7, 8.57], [0.81, 9.24, 6.27], [8.91, 7.24, 7.65], [6.63, 6.58, 7.0], [3.04, 8.68, 9.35], [4.48, 0.69, 6.21], [5.23, 8.52, 7.06], [4.26, 0.09, 3.81], [7.67, 0.47, 3.39], [0.68, 7.39, 9.08], [6.81, 4.6, 5.57], [8.39, 9.47, 1.07], [8.29, 1.47, 5.35], [5.36, 1.55, 0.22], [2.98, 2.03, 0.81], [3.69, 4.04, 8.37], [2.44, 8.41, 1.42], [8.55, 6.47, 5.43], [0.15, 8.71, 2.27], [6.84, 7.22, 1.33], [3.31, 1.09, 9.1], [3.68, 2.39, 4.34], [2.51, 6.85, 5.01], [2.92, 9.95, 7.42], [5.46, 1.58, 2.62], [8.5, 4.86, 7.35], [0.51, 3.68, 6.97], [2.62, 6.57, 10.32], [9.71, 9.43, 8.41], [7.24, 2.95, 9.59], [5.0, 5.22, 10.26], [4.73, 3.48, 6.15], [4.44, 5.85, 6.47], [7.63, 2.99, 3.27], [10.05, 4.36, 2.8], [7.28, 0.35, 9.59], [0.26, 5.3, 0.25], [0.92, 0.84, 7.92], [0.47, 6.28, 6.79], [0.67, 5.25, 4.79], [9.79, 0.69, 1.87], [7.13, 2.79, 7.0], [4.26, 5.96, 2.11], [9.12, 3.84, 5.13], [2.06, 3.72, 2.57], [7.82, 5.36, 3.44], [6.19, 9.67, 4.92], [7.6, 1.39, 1.27], [4.47, 3.55, 1.72], [2.22, 0.53, 5.33], [6.62, 0.41, 6.99], [9.18, 6.5, 1.68], [3.43, 4.8, 4.19]], "Fe": [[2.03, 8.91, 3.81], [4.3, 8.36, 2.81], [6.03, 4.61, 8.13], [1.39, 3.01, 4.75], [8.78, 9.54, 6.07], [1.52, 2.75, 9.27], [5.17, 9.81, 9.13], [0.14, 7.69, 4.75], [6.54, 7.0, 9.26], [8.74, 1.11, 7.87], [8.9, 7.71, 10.05], [2.7, 2.3, 6.92], [6.05, 1.91, 4.9], [2.5, 7.44, 7.29], [10.19, 10.21, 4.15], [8.66, 3.63, 1.1], [5.27, 2.06, 8.23], [4.77, 7.85, 0.41]], "Sc": [[1.03, 10.1, 0.02], [5.66, 6.75, 4.41], [1.95, 0.95, 2.73], [1.57, 6.29, 2.54], [8.09, 8.27, 3.48]]}}, "density": {"method": "The volume that VASP's r²SCAN gave after the learned potential's quench.", "known_error": "Against 31 measured amorphous metals it was 3% high on average, and its root-mean-square error in a change was 9%.", "g_per_cm3": 7.92}}